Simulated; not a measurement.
{"step": "Al(C2H5)(acac)* → Al(C2H5)* + acac*", "abbreviations": {"acac": "acetylacetonate, C5H7O2"}, "face": "η₂-CuAl(001)", "about": "Part of a network of reactions for the thermal atomic layer deposition of CuAl on itself. The slab was cut from the crystal at rev-vdW-DF2's lattice (a = 12.064, b = 4.085, c = 6.914 Å), and is 11.3 Å thick, with its lowest 70% of atoms held and Al and Cu outermost. That cell is monoclinic, with β = 124.9°. In rev-vdW-DF2 it had the lowest surface energy of 43 endings of 6 low-index faces that aren't polar, each in its smallest cell, at chemical potentials midway between those of the film's equilibria with its two neighbouring solids. In rev-vdW-DF2's tests of this slab with Cl, CO and an adatom, a finer k-mesh than the energies' moved an energy of adsorption by up to 0.02 eV (1.6%), a wider cell (where the site was the same) by 0.01 eV (1.1%), and more held layers by 0.05 eV (3.6%), where the percentages are of those energies' mean size. The film is taken to be this form of the crystal, though it may grow in another, or be amorphous.", "method": "Plane-wave PAW DFT in our DFT code. rev-vdW-DF2 made the structures and vibrations, from starts that learned potentials proposed, and r²SCAN+rVV10, optB88-vdW and RPBE are single points on those structures. optB88-vdW is close kin to rev-vdW-DF2, so their agreement shows little, and RPBE has no dispersion, so it binds large fragments too weakly. A star marks what is adsorbed. Each fragment is alone in its cell on a clean face, where a film that grows is crowded and rough. Energies are electronic, with no zero-point energy unless they say so. The slab is Al72Cu66, with its lowest 96 atoms held, in a cell of 1.48 nm² by 30 Å, with a dipole correction. Its k-mesh is 2×2 shifted for structures and 3×3 shifted for energies, which are extrapolated from a Gaussian smearing of 0.2 eV. Each energy had a search for lower electronic states. rev-vdW-DF2's also tested for a magnet, and the other methods have spin only where it found one. Wavenumbers are with the slab held still, so by the reduced mass the stretch of a bond to one of its atoms is too low, by up to about half where that atom is much the lighter. Reactants and products are each at their lowest found, and apart, from runs that aren't among those timed here. Atoms count as bonded within 1.22 times the sum of their covalent radii plus 0.1 Å, and hollows of different stacking aren't told apart.", "search": "The learned potential PET-MAD began 32 scans, and refined the lowest, which it also tried at 24 other places. Another learned potential climbed from 32 copies of the lowest tops. DFT tried 3 of the lowest paths, and a lower one may exist. Moves between sites and conformers are taken to be faster than the step. One calculator jumped between all these structures, which is the likely cause of any warning on its trajectory's energy.", "known_errors": ["Against 15 barriers of small molecules on Ru, Rh, Ir and NiAl, derived from measurements (three are those of functionals that match molecular beams, one of them RPBE), the mean absolute error was 0.41 eV (46% of the mean size) in rev-vdW-DF2, 0.50 (55%) in r²SCAN+rVV10, 0.35 (39%) in optB88-vdW and 0.16 (18%) in RPBE. On average rev-vdW-DF2 put the 7 from the gas 0.56 eV (77%) too low, the 5 splittings on the surface 0.29 eV (31%) too low and the 3 recombinations 0.28 eV (22%) too high. In rev-vdW-DF2, 29 differences between them of over 0.2 eV (0.87 on average) were 58% off, and 86% had the right sign. So rev-vdW-DF2 missed our pass mark (0.2 eV and 25%, with differences under 50% off and 85% right in sign). RPBE met it. Trends between faces are barely tested. No measured case had a halogen, a precursor or a large ligand, or was on Mo or a silicide.", "In all 26 whole reactions that were checked against tabulated enthalpies (of metal halides, carbonyls and RuO₄), all four methods put the way from the gaseous precursor to the film too far uphill, by a mean 1.6 to 1.9 eV a molecule (47% to 57% of the mean size). Their spread doesn't show this error, and how it's shared among the steps is unknown.", "A random 162 steps were searched again on PET-MAD alone, about three times as hard and from another seed. In rev-vdW-DF2 its top was over 0.1 eV lower (about 14% of a typical barrier) in 24, and that much higher in 11. Only 10 of the lower ones were converged saddles that lead to the products, and those were at most 0.5 eV lower.", "As a test of the program alone, VASP made r²SCAN+rVV10 single points on the same structures for 1099 steps of smaller fragments without spin. Its barriers differed from our DFT code's by a mean 0.004 eV (0.6% of their mean size), and by at most 0.03."], "outcome": "The top is a saddle that was converged on DFT's forces, with a negative curvature along its mode. DFT relaxations from its two sides gave the structures before and after it. Those could stop at 0.05 eV/Å, so either may be a shelf and no true minimum.", "top_above_the_reactants_eV": {"rev-vdW-DF2": 1.78, "r²SCAN+rVV10": 1.96, "optB88-vdW": 1.8, "RPBE": 1.34, "range": "0.62 eV, 36% of their mean size (0.18 eV without RPBE)"}, "reaction_energy_eV": {"rev-vdW-DF2": 1.2, "r²SCAN+rVV10": 1.42, "optB88-vdW": 1.21, "RPBE": 0.59, "range": "0.83 eV, 75% of their mean size (0.22 eV without RPBE)", "signs": "agree"}, "rates": {"about": "By transition-state theory, at kT/h over the highest in free energy of the top and the two sides, with no tunnelling, diffusion or count of equivalent paths. Where two fragments meet, a constant is per site, and is to be multiplied by both coverages. The adsorbate's atoms vibrate harmonically on a rigid slab, with imaginary modes and those under 50 cm⁻¹ raised to that, which understates the entropy of what is loosely bound.", "°C": [200, 300, 400], "forward": {"rev-vdW-DF2_zero_point_change_to_the_top_eV": -0.03, "rev-vdW-DF2_prefactor_over_the_top_at_300_°C_per_s": "9.1e+14", "log10_rate_constant_per_s": {"rev-vdW-DF2": [-3.8, -0.5, 1.9], "r²SCAN+rVV10": [-5.7, -2.0, 0.6], "optB88-vdW": [-4.0, -0.6, 1.8], "RPBE": [0.8, 3.4, 5.2], "range": [6.5, 5.4, 4.6], "range_without_RPBE": [1.9, 1.5, 1.3]}}, "backward": {"rev-vdW-DF2_zero_point_change_to_the_top_eV": -0.01, "rev-vdW-DF2_prefactor_over_the_top_at_300_°C_per_s": "3.7e+12", "log10_rate_constant_per_s": {"rev-vdW-DF2": [6.4, 7.5, 8.3], "r²SCAN+rVV10": [7.0, 8.0, 8.7], "optB88-vdW": [6.4, 7.5, 8.3], "RPBE": [4.7, 6.1, 7.0], "range": [2.3, 1.9, 1.7], "range_without_RPBE": [0.6, 0.5, 0.4]}}}, "in_rev-vdW-DF2": {"apart": {"Al(C2H5)(acac)*": "Al to 2 Al and 1 Cu; C to 1 Al; O to 1 Al (×2)", "Al(C2H5)*": "Al to 3 Al and 1 Cu", "acac*": "O to 1 Al (×2)"}, "along_the_path": {"before": {"eV_against_the_top_on_the_structures_mesh": -1.67, "parting_Al1–O22_Å": 1.86, "bonded": "Al to 2 Al and 1 Cu; O to 1 Al (×2); C to 1 Al"}, "top": {"eV_against_the_top_on_the_structures_mesh": 0.0, "parting_Al1–O22_Å": 3.1, "bonded": "Al to 2 Al and 1 Cu; O to 1 Al (×2)"}, "after": {"eV_against_the_top_on_the_structures_mesh": -0.22, "parting_Al1–O22_Å": 4.4, "bonded": "Al to 2 Al and 2 Cu; O to 1 Al (×2)"}}, "at_the_top": {"bonds_to_the_slab_Å": {"Al1–Cu(s)": [2.33], "Al1–Al(s)": [2.53, 3.06], "O14–Al(s)": [1.82], "O22–Al(s)": [1.81]}, "own_bonds_Å": {"Al1–C2": 1.98, "C2–C5": 1.54, "C9–C13": 1.5, "C13–O14": 1.29, "C13–C15": 1.4, "C15–C17": 1.4, "C17–C18": 1.5, "C17–O22": 1.29}, "bader_charge_e": "not given, as its basins were doubtful", "work_function_eV": {"clean": 4.1, "with_it": 3.46}, "d_band_centre_of_the_bonded_atoms_when_clean_eV": -3.42, "largest_move_of_a_slab_atom_Å": 0.41, "wavenumbers_cm-1": "49i 27 37 40 55 64 72 88 103 116 128 142 170 180 190 208 224 277 329 359 447 481 515 571 587 613 623 792 894 926 931 940 983 992 1004 1007 1020 1154 1184 1209 1260 1337 1340 1360 1364 1390 1404 1406 1410 1428 1441 1451 1480 1518 2909 2914 2919 2925 2951 2972 2981 2983 3001 3049 3050 3110", "structure_Å": "Al1 0.00 0.00 1.98; C2 0.05 0.06 3.96; H3 -0.38 1.04 4.25; H4 1.11 0.09 4.27; C5 -0.70 -1.09 4.65; H6 -0.67 -0.99 5.75; H7 -0.26 -2.06 4.39; H8 -1.75 -1.12 4.35; C9 -4.93 -0.92 3.82; H10 -5.29 -0.52 4.78; H11 -4.35 -1.84 4.00; H12 -5.79 -1.21 3.20; C13 -4.09 0.05 3.06; O14 -3.58 -0.39 1.95; C15 -3.89 1.36 3.53; H16 -4.41 1.64 4.45; C17 -3.07 2.32 2.94; C18 -2.97 3.71 3.49; H19 -3.23 4.43 2.69; H20 -3.63 3.87 4.35; H21 -1.93 3.93 3.76; O22 -2.33 2.05 1.92; Al(s) 2.22 -0.48 -0.08; Cu(s) 0.27 1.04 -0.10; Al(s) -0.72 -1.65 0.19; Al(s) -3.98 -0.48 0.18; Al(s) -1.79 2.41 0.23"}}, "notes": ["Whatever has over nine atoms other than H is in a wider cell than the rest. Each energy is taken against its own cell's clean slab."], "run_times": ["a search for a fragment's poses with the learned potential PET-MAD (160 atoms): 1,638 s on 16 vCPUs (AMD EPYC).", "a search for a step's saddles with the learned potential PET-MAD (160 atoms): 1,744 s on 16 vCPUs (Intel Xeon).", "rev-vdW-DF2 search for a saddle and its ends in our DFT code, with the learned potential PET-MAD choosing the steps, 2 runs (160 atoms): 1,725 to 2,019 s each on 16 vCPUs (AMD EPYC, Intel Xeon).", "rev-vdW-DF2 relaxation of a slab in our DFT code (138 atoms): 83 s on 16 vCPUs (AMD EPYC).", "rev-vdW-DF2 single point on a slab in our DFT code, with a search for lower electronic states, 3 runs (138 to 160 atoms): 58 to 1,380 s each on 16 vCPUs (AMD EPYC, Intel Xeon).", "r²SCAN+rVV10 single point on a slab in our DFT code, with a search for lower electronic states, 2 runs (138 to 160 atoms): 311 to 459 s each on 16 vCPUs (AMD EPYC).", "optB88-vdW single point on a slab in our DFT code, with a search for lower electronic states, 2 runs (138 to 160 atoms): 144 to 238 s each on 16 vCPUs (Intel Xeon).", "RPBE single point on a slab in our DFT code, with a search for lower electronic states, 2 runs (138 to 160 atoms): 164 to 166 s each on 16 vCPUs (Intel Xeon).", "searches for saddles and their ends with a learned potential, and not DFT (160 atoms): 30 s on one shared H100.", "rev-vdW-DF2 force constants of an adsorbate by finite differences in our DFT code, 4 runs (160 atoms): 1,298 to 3,821 s each on 16 vCPUs (Intel Xeon)."]}